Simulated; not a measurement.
{"material": "amorphous La₀.₆Ta₀.₄O₁.₉ on GaN", "family": "amorphous insulators on GaN and silicon carbide", "design": {"channel": "GaN", "host": "La", "guest": "Ta", "share": 0.4, "nitrogen": 0}, "what": "one periodic stack of amorphous La₀.₆Ta₀.₄O₁.₉ and GaN(0001), with two interfaces", "formula": "Ga120La20Ta14H18N120O74", "method": "Quenched from the melt with the learned potential PET-MAD, and partly relaxed in r²SCAN with the channel's inner planes held. The barriers use this stack's line-up, HSE06 edges for the channel, and dielectric-dependent PBE0 edges for the vibrating glass. The channel is two mirrored halves, whose backs are capped with hydrogen and face each other across a gap.", "check_against_measurements": {"summary": "Barriers for holes were compared with 18 photoemission values from three groups, mostly of simple oxides on GaN. A change of insulator within one group's values was 0.63 eV off, against 1.03 eV for predicting no change, but among the metal oxides alone it was hardly better than predicting no change. Barriers for electrons failed the same check (1.6 eV off, no better than no change), and oxynitrides, the interface's own dipole and the other properties are unchecked.", "properties": {"barrier for holes": {"bar": "missed, with an error in a change of 0.63 eV, where 0.5 was allowed and predicting no change gives 1.03", "least_change_taken_as_resolved": "0.65 eV"}}, "failed": {"barrier for electrons": "an error in a change of 1.63 eV, against a bar of 0.50 and 1.60 for predicting no change"}}, "known_limit": "Against 12 measured cases on GaN and SiC, ten of this method's conduction edges were within about 0.8 eV, as often high as low. MgO's was about 3 eV too low, and that of an oxide of Al and Ti 1.5 eV too high. So a change in the barrier for electrons between insulators was no better than predicting none.", "caveats": ["By our own rule, a cell is partly crystallised if its cations' strongest Bragg peak is over half a perfect crystal's. Glassy ones have 0.15 to 0.4 of it, and some lie between.", "The hybrid's gaps of these glasses can miss those of real films by about 2 eV either way. Silica's is 9.9 eV against a measured 8.9 (Afanas'ev and Stesmans, 2000), and MgO's barriers on GaN are 2.3 eV for holes and 0.1 for electrons, against a measured 1.2 and 2.8 (Supardan and colleagues, 2019)."], "against_photoemission": "This very pair wasn't compared. In the check's La₂O₃ on GaN, the barrier for holes is 0.97 eV below one group's measured value. This design may miss by another amount.", "quench_ps": 13.8, "partly_crystallised": false, "strongest_bragg_peak_of_the_cations": 0.344, "barriers_ev": {"electrons": 2.229, "holes": 0.491}, "r2scan_gap_at_one_k_point_ev": 1.657, "largest_force_left_ev_angstrom": 0.116, "structure_from_learned_potential": {"lattice_angstrom": [[9.567, 5.524, 0.0], [-9.567, 5.524, 0.0], [0.0, 0.0, 46.362]], "sites_fractional": [["Ga", 0.9969, 0.5024, 0.5955], ["Ga", 0.1607, 0.8321, 0.6068], ["Ga", 0.9985, 0.0016, 0.608], ["Ga", 0.1658, 0.3389, 0.6073], ["Ga", 0.3317, 0.667, 0.6074], ["Ga", 0.3321, 0.1659, 0.5976], ["Ga", 0.504, 0.4997, 0.6071], ["Ga", 0.6613, 0.8305, 0.6058], ["Ga", 0.5012, 0.9996, 0.6079], ["Ga", 0.6688, 0.3329, 0.6042], ["Ga", 0.8292, 0.6683, 0.6037], ["Ga", 0.8312, 0.1658, 0.5963], ["N", 0.1662, 0.6683, 0.5912], ["N", 0.3319, 0.9975, 0.5921], ["N", 0.165, 0.17, 0.5924], ["N", 0.3347, 0.5, 0.5928], ["N", 0.4952, 0.8332, 0.5918], ["N", 0.5012, 0.3323, 0.591], ["N", 0.6625, 0.6666, 0.5905], ["N", 0.8326, 0.9991, 0.5915], ["N", 0.6642, 0.1652, 0.5904], ["N", 0.8307, 0.5015, 0.5891], ["N", 0.9982, 0.837, 0.5916], ["N", 0.9986, 0.3345, 0.5898], ["Ga", 0.1701, 0.6698, 0.5484], ["Ga", 0.3335, 0.9977, 0.549], ["Ga", 0.1643, 0.1667, 0.549], ["Ga", 0.3345, 0.5008, 0.5504], ["Ga", 0.4995, 0.8332, 0.5499], ["Ga", 0.5013, 0.3355, 0.5483], ["Ga", 0.6655, 0.6666, 0.5491], ["Ga", 0.833, 0.9966, 0.5486], ["Ga", 0.6638, 0.1658, 0.5481], ["Ga", 0.8313, 0.5007, 0.5473], ["Ga", 0.0001, 0.834, 0.5497], ["Ga", 0.0017, 0.3334, 0.5469], ["N", 0.0, 0.5, 0.5354], ["N", 0.1667, 0.8333, 0.5354], ["N", 0.0, 0.0, 0.5354], ["N", 0.1667, 0.3333, 0.5354], ["N", 0.3333, 0.6667, 0.5354], ["N", 0.3333, 0.1667, 0.5354], ["N", 0.5, 0.5, 0.5354], ["N", 0.6667, 0.8333, 0.5354], ["N", 0.5, 0.0, 0.5354], ["N", 0.6667, 0.3333, 0.5354], ["N", 0.8333, 0.6667, 0.5354], ["N", 0.8333, 0.1667, 0.5354], ["Ga", 0.0, 0.5, 0.4931], ["Ga", 0.1667, 0.8333, 0.4931], ["Ga", 0.0, 0.0, 0.4931], ["Ga", 0.1667, 0.3333, 0.4931], ["Ga", 0.3333, 0.6667, 0.4931], ["Ga", 0.3333, 0.1667, 0.4931], ["Ga", 0.5, 0.5, 0.4931], ["Ga", 0.6667, 0.8333, 0.4931], ["Ga", 0.5, 0.0, 0.4931], ["Ga", 0.6667, 0.3333, 0.4931], ["Ga", 0.8333, 0.6667, 0.4931], ["Ga", 0.8333, 0.1667, 0.4931], ["N", 0.1667, 0.6667, 0.4793], ["N", 0.3333, 1.0, 0.4793], ["N", 0.1667, 0.1667, 0.4793], ["N", 0.3333, 0.5, 0.4793], ["N", 0.5, 0.8333, 0.4793], ["N", 0.5, 0.3333, 0.4793], ["N", 0.6667, 0.6667, 0.4793], ["N", 0.8333, 1.0, 0.4793], ["N", 0.6667, 0.1667, 0.4793], ["N", 0.8333, 0.5, 0.4793], ["N", 0.0, 0.8333, 0.4793], ["N", 1.0, 0.3333, 0.4793], ["Ga", 0.1667, 0.6667, 0.4371], ["Ga", 0.3333, 1.0, 0.4371], ["Ga", 0.1667, 0.1667, 0.4371], ["Ga", 0.3333, 0.5, 0.4371], ["Ga", 0.5, 0.8333, 0.4371], ["Ga", 0.5, 0.3333, 0.4371], ["Ga", 0.6667, 0.6667, 0.4371], ["Ga", 0.8333, 1.0, 0.4371], ["Ga", 0.6667, 0.1667, 0.4371], ["Ga", 0.8333, 0.5, 0.4371], ["Ga", 0.0, 0.8333, 0.4371], ["Ga", 1.0, 0.3333, 0.4371], ["N", 0.0, 0.5, 0.4233], ["N", 0.1667, 0.8333, 0.4233], ["N", 0.0, 0.0, 0.4233], ["N", 0.1667, 0.3333, 0.4233], ["N", 0.3333, 0.6667, 0.4233], ["N", 0.3333, 0.1667, 0.4233], ["N", 0.5, 0.5, 0.4233], ["N", 0.6667, 0.8333, 0.4233], ["N", 0.5, 0.0, 0.4233], ["N", 0.6667, 0.3333, 0.4233], ["N", 0.8333, 0.6667, 0.4233], ["N", 0.8333, 0.1667, 0.4233], ["Ga", 0.0, 0.5, 0.3811], ["Ga", 0.1667, 0.8333, 0.3811], ["Ga", 0.0, 0.0, 0.3811], ["Ga", 0.1667, 0.3333, 0.3811], ["Ga", 0.3333, 0.6667, 0.3811], ["Ga", 0.3333, 0.1667, 0.3811], ["Ga", 0.5, 0.5, 0.3811], ["Ga", 0.6667, 0.8333, 0.3811], ["Ga", 0.5, 0.0, 0.3811], ["Ga", 0.6667, 0.3333, 0.3811], ["Ga", 0.8333, 0.6667, 0.3811], ["Ga", 0.8333, 0.1667, 0.3811], ["N", 0.1667, 0.6667, 0.3673], ["N", 0.3333, 1.0, 0.3673], ["N", 0.1667, 0.1667, 0.3673], ["N", 0.3333, 0.5, 0.3673], ["N", 0.5, 0.8333, 0.3673], ["N", 0.5, 0.3333, 0.3673], ["N", 0.6667, 0.6667, 0.3673], ["N", 0.8333, 1.0, 0.3673], ["N", 0.6667, 0.1667, 0.3673], ["N", 0.8333, 0.5, 0.3673], ["N", 0.0, 0.8333, 0.3673], ["N", 1.0, 0.3333, 0.3673], ["H", 0.3333, 1.0, 0.3453], ["H", 0.1667, 0.1667, 0.3453], ["H", 0.3333, 0.5, 0.3453], ["H", 0.5, 0.8333, 0.3453], ["H", 0.6667, 0.6667, 0.3453], ["H", 0.6667, 0.1667, 0.3453], ["H", 0.8333, 0.5, 0.3453], ["H", 0.0, 0.8333, 0.3453], ["H", 1.0, 0.3333, 0.3453], ["Ga", 0.9969, 0.4997, 0.0017], ["Ga", 0.1679, 0.8337, 0.0037], ["Ga", 0.0006, 0.9996, 0.0009], ["Ga", 0.167, 0.3327, 0.9998], ["Ga", 0.3334, 0.6609, 1.0], ["Ga", 0.3326, 0.1644, 0.9998], ["Ga", 0.5038, 0.4962, 0.9981], ["Ga", 0.6707, 0.8326, 0.9973], ["Ga", 0.4964, 0.9949, 0.9998], ["Ga", 0.6669, 0.3221, 0.0], ["Ga", 0.8318, 0.666, 0.0011], ["Ga", 0.8387, 0.1651, 0.0016], ["N", 0.169, 0.6653, 0.0146], ["N", 0.3349, 0.0006, 0.0149], ["N", 0.1674, 0.1664, 0.0136], ["N", 0.3359, 0.4965, 0.0128], ["N", 0.5005, 0.829, 0.0119], ["N", 0.5011, 0.3284, 0.013], ["N", 0.6641, 0.6651, 0.0136], ["N", 0.834, 0.9967, 0.0144], ["N", 0.6668, 0.1569, 0.0142], ["N", 0.8286, 0.4967, 0.014], ["N", 0.9999, 0.8327, 0.0142], ["N", 0.0027, 0.3358, 0.0142], ["Ga", 0.1675, 0.6662, 0.0566], ["Ga", 0.3345, 0.0011, 0.0566], ["Ga", 0.1671, 0.1667, 0.056], ["Ga", 0.3342, 0.4995, 0.0555], ["Ga", 0.5008, 0.8329, 0.0552], ["Ga", 0.5003, 0.333, 0.0554], ["Ga", 0.6657, 0.6666, 0.0556], ["Ga", 0.8328, 0.9989, 0.0562], ["Ga", 0.6666, 0.1654, 0.0562], ["Ga", 0.8322, 0.4995, 0.0562], ["Ga", 0.9994, 0.8333, 0.0566], ["Ga", 0.0007, 0.3337, 0.0563], ["N", 0.0, 0.5, 0.0698], ["N", 0.1667, 0.8333, 0.0698], ["N", 0.0, 0.0, 0.0698], ["N", 0.1667, 0.3333, 0.0698], ["N", 0.3333, 0.6667, 0.0698], ["N", 0.3333, 0.1667, 0.0698], ["N", 0.5, 0.5, 0.0698], ["N", 0.6667, 0.8333, 0.0698], ["N", 0.5, 0.0, 0.0698], ["N", 0.6667, 0.3333, 0.0698], ["N", 0.8333, 0.6667, 0.0698], ["N", 0.8333, 0.1667, 0.0698], ["Ga", 0.0, 0.5, 0.112], ["Ga", 0.1667, 0.8333, 0.112], ["Ga", 0.0, 0.0, 0.112], ["Ga", 0.1667, 0.3333, 0.112], ["Ga", 0.3333, 0.6667, 0.112], ["Ga", 0.3333, 0.1667, 0.112], ["Ga", 0.5, 0.5, 0.112], ["Ga", 0.6667, 0.8333, 0.112], ["Ga", 0.5, 0.0, 0.112], ["Ga", 0.6667, 0.3333, 0.112], ["Ga", 0.8333, 0.6667, 0.112], ["Ga", 0.8333, 0.1667, 0.112], ["N", 0.1667, 0.6667, 0.1258], ["N", 0.3333, 1.0, 0.1258], ["N", 0.1667, 0.1667, 0.1258], ["N", 0.3333, 0.5, 0.1258], ["N", 0.5, 0.8333, 0.1258], ["N", 0.5, 0.3333, 0.1258], ["N", 0.6667, 0.6667, 0.1258], ["N", 0.8333, 1.0, 0.1258], ["N", 0.6667, 0.1667, 0.1258], ["N", 0.8333, 0.5, 0.1258], ["N", 0.0, 0.8333, 0.1258], ["N", 1.0, 0.3333, 0.1258], ["Ga", 0.1667, 0.6667, 0.1681], ["Ga", 0.3333, 1.0, 0.1681], ["Ga", 0.1667, 0.1667, 0.1681], ["Ga", 0.3333, 0.5, 0.1681], ["Ga", 0.5, 0.8333, 0.1681], ["Ga", 0.5, 0.3333, 0.1681], ["Ga", 0.6667, 0.6667, 0.1681], ["Ga", 0.8333, 1.0, 0.1681], ["Ga", 0.6667, 0.1667, 0.1681], ["Ga", 0.8333, 0.5, 0.1681], ["Ga", 0.0, 0.8333, 0.1681], ["Ga", 1.0, 0.3333, 0.1681], ["N", 0.0, 0.5, 0.1819], ["N", 0.1667, 0.8333, 0.1819], ["N", 0.0, 0.0, 0.1819], ["N", 0.1667, 0.3333, 0.1819], ["N", 0.3333, 0.6667, 0.1819], ["N", 0.3333, 0.1667, 0.1819], ["N", 0.5, 0.5, 0.1819], ["N", 0.6667, 0.8333, 0.1819], ["N", 0.5, 0.0, 0.1819], ["N", 0.6667, 0.3333, 0.1819], ["N", 0.8333, 0.6667, 0.1819], ["N", 0.8333, 0.1667, 0.1819], ["Ga", 0.0, 0.5, 0.2241], ["Ga", 0.1667, 0.8333, 0.2241], ["Ga", 0.0, 0.0, 0.2241], ["Ga", 0.1667, 0.3333, 0.2241], ["Ga", 0.3333, 0.6667, 0.2241], ["Ga", 0.3333, 0.1667, 0.2241], ["Ga", 0.5, 0.5, 0.2241], ["Ga", 0.6667, 0.8333, 0.2241], ["Ga", 0.5, 0.0, 0.2241], ["Ga", 0.6667, 0.3333, 0.2241], ["Ga", 0.8333, 0.6667, 0.2241], ["Ga", 0.8333, 0.1667, 0.2241], ["N", 0.1667, 0.6667, 0.2379], ["N", 0.3333, 1.0, 0.2379], ["N", 0.1667, 0.1667, 0.2379], ["N", 0.3333, 0.5, 0.2379], ["N", 0.5, 0.8333, 0.2379], ["N", 0.5, 0.3333, 0.2379], ["N", 0.6667, 0.6667, 0.2379], ["N", 0.8333, 1.0, 0.2379], ["N", 0.6667, 0.1667, 0.2379], ["N", 0.8333, 0.5, 0.2379], ["N", 0.0, 0.8333, 0.2379], ["N", 1.0, 0.3333, 0.2379], ["H", 0.3333, 1.0, 0.2599], ["H", 0.1667, 0.1667, 0.2599], ["H", 0.3333, 0.5, 0.2599], ["H", 0.5, 0.8333, 0.2599], ["H", 0.6667, 0.6667, 0.2599], ["H", 0.6667, 0.1667, 0.2599], ["H", 0.8333, 0.5, 0.2599], ["H", 0.0, 0.8333, 0.2599], ["H", 1.0, 0.3333, 0.2599], ["O", 0.3006, 0.4073, 0.7797], ["O", 0.732, 0.7344, 0.823], ["La", 0.6515, 0.4364, 0.8585], ["La", 0.035, 0.629, 0.7465], ["O", 0.3828, 0.6301, 0.7476], ["La", 0.7265, 0.1375, 0.8162], ["O", 0.6827, 0.2946, 0.9614], ["O", 0.7728, 0.346, 0.8983], ["O", 0.9567, 0.3502, 0.8476], ["O", 0.0108, 0.8448, 0.9191], ["O", 0.4144, 0.6827, 0.8249], ["Ta", 0.7524, 0.739, 0.7306], ["O", 0.9957, 0.7111, 0.8153], ["O", 0.6528, 0.8325, 0.6445], ["O", 0.1646, 0.0102, 0.6959], ["O", 0.002, 0.5387, 0.9628], ["O", 0.5217, 0.0256, 0.6462], ["O", 0.5664, 0.3368, 0.6937], ["O", 0.1872, 0.8375, 0.9632], ["La", 0.0615, 0.1681, 0.8614], ["O", 0.6881, 0.1171, 0.7242], ["O", 0.4481, 0.6228, 0.8806], ["O", 0.2528, 0.3894, 0.837], ["O", 0.1676, 0.6277, 0.8482], ["O", 0.1627, 0.3167, 0.9593], ["La", 0.3381, 0.9323, 0.6804], ["O", 0.5527, 0.1958, 0.8489], ["La", 0.2969, 0.8031, 0.8088], ["La", 0.6844, 0.842, 0.8709], ["Ta", 0.8452, 0.83, 0.9345], ["O", 0.5279, 0.4078, 0.898], ["O", 0.1563, 0.2061, 0.9083], ["O", 0.512, 0.4272, 0.8186], ["La", 0.4904, 0.651, 0.6748], ["O", 0.1503, 0.8233, 0.6456], ["O", 0.6865, 0.626, 0.6948], ["O", 0.23, 0.8331, 0.7634], ["La", 0.1912, 0.0188, 0.7473], ["Ta", 0.9269, 0.836, 0.818], ["O", 0.0498, 0.5862, 0.9094], ["O", 0.3748, 0.2031, 0.7771], ["O", 0.314, 0.1335, 0.9596], ["Ta", 0.2958, 0.5565, 0.8555], ["O", 0.7932, 0.3973, 0.8106], ["La", 0.0994, 0.5224, 0.6753], ["La", 0.6943, 0.1158, 0.931], ["O", 0.8653, 0.1803, 0.7734], ["O", 0.7076, 0.3511, 0.642], ["La", 0.3588, 0.4391, 0.9216], ["O", 0.9845, 0.9133, 0.8545], ["La", 0.7214, 0.0218, 0.6772], ["Ta", 0.3334, 0.2928, 0.8067], ["Ta", 0.8675, 0.2494, 0.7374], ["O", 0.281, 0.8193, 0.9154], ["Ta", 0.9707, 0.5129, 0.8243], ["Ta", 0.7003, 0.4764, 0.6694], ["La", 0.5376, 0.6343, 0.7881], ["O", 0.273, 0.47, 0.6982], ["Ta", 0.9622, 0.4151, 0.8878], ["O", 0.123, 0.3417, 0.6446], ["La", 0.9654, 0.816, 0.6758], ["O", 0.0747, 0.4286, 0.7383], ["O", 0.8612, 0.9971, 0.9116], ["O", 0.511, 0.4799, 0.9587], ["O", 0.9062, 0.5513, 0.8621], ["O", 0.5074, 0.8586, 0.6957], ["O", 0.6725, 0.8167, 0.755], ["O", 0.733, 0.7086, 0.9048], ["O", 0.4742, 0.9902, 0.9595], ["O", 0.8274, 0.6846, 0.9614], ["O", 0.8263, 0.038, 0.8425], ["La", 0.1414, 0.2057, 0.682], ["O", 0.31, 0.9212, 0.8504], ["O", 0.8768, 0.1739, 0.9623], ["O", 0.7046, 0.8529, 0.9583], ["O", 0.2779, 0.0321, 0.8967], ["O", 0.2209, 0.2569, 0.7315], ["O", 0.5319, 0.9616, 0.7937], ["O", 0.215, 0.1433, 0.8294], ["O", 0.41, 0.0578, 0.7274], ["O", 0.9404, 0.2559, 0.9088], ["O", 0.9987, 0.9499, 0.787], ["O", 0.6445, 0.5603, 0.7513], ["O", 0.1688, 0.7099, 0.7034], ["La", 0.097, 0.7973, 0.8799], ["Ta", 0.2486, 0.4396, 0.7398], ["O", 0.0889, 0.5566, 0.7925], ["O", 0.9389, 0.778, 0.7338], ["O", 0.5263, 0.4855, 0.6458], ["O", 0.3075, 0.655, 0.6464], ["Ta", 0.1662, 0.6729, 0.9439], ["La", 0.6993, 0.4695, 0.9346], ["La", 0.4896, 0.9017, 0.7447], ["O", 0.1685, 0.4498, 0.8874], ["O", 0.0004, 0.0096, 0.96], ["O", 0.8774, 0.5316, 0.6856], ["O", 0.815, 0.6472, 0.642], ["La", 0.571, 0.2974, 0.7403], ["O", 0.9443, 0.2248, 0.7002], ["O", 0.5061, 0.1316, 0.9145], ["O", 0.9969, 0.0151, 0.6469], ["Ta", 0.4496, 0.0528, 0.8747], ["Ta", 0.0197, 0.1654, 0.9371], ["Ta", 0.3331, 0.0076, 0.9363], ["O", 0.8189, 0.3875, 0.7426], ["O", 0.8042, 0.8892, 0.702], ["O", 0.5711, 0.9802, 0.8789], ["O", 0.2984, 0.6321, 0.9586]]}, "structure_after_r2scan": {"lattice_angstrom": [[9.567, 5.524, 0.0], [-9.567, 5.524, 0.0], [0.0, 0.0, 46.362]], "sites_fractional": [["Ga", 0.9966, 0.5024, 0.5964], ["Ga", 0.1606, 0.8328, 0.607], ["Ga", 0.9979, 0.0021, 0.6079], ["Ga", 0.1652, 0.3396, 0.6076], ["Ga", 0.331, 0.6675, 0.6081], ["Ga", 0.3329, 0.167, 0.5983], ["Ga", 0.5041, 0.5014, 0.6079], ["Ga", 0.661, 0.8307, 0.607], ["Ga", 0.5012, 1.0, 0.6083], ["Ga", 0.6686, 0.3337, 0.6057], ["Ga", 0.8292, 0.6689, 0.6042], ["Ga", 0.8319, 0.1669, 0.5974], ["N", 0.1659, 0.6687, 0.5912], ["N", 0.3321, 0.9984, 0.592], ["N", 0.1657, 0.1708, 0.5924], ["N", 0.3348, 0.5009, 0.593], ["N", 0.4953, 0.8333, 0.592], ["N", 0.5019, 0.3337, 0.5915], ["N", 0.6627, 0.6675, 0.5908], ["N", 0.8315, 0.9994, 0.5915], ["N", 0.665, 0.1672, 0.5908], ["N", 0.8302, 0.5015, 0.5896], ["N", 0.998, 0.8374, 0.5915], ["N", 0.9986, 0.3351, 0.5896], ["Ga", 0.1699, 0.6696, 0.5489], ["Ga", 0.3335, 0.9979, 0.5494], ["Ga", 0.1646, 0.167, 0.5494], ["Ga", 0.3347, 0.5011, 0.5508], ["Ga", 0.4995, 0.8331, 0.5504], ["Ga", 0.5017, 0.3358, 0.549], ["Ga", 0.6654, 0.6668, 0.5496], ["Ga", 0.8326, 0.9967, 0.549], ["Ga", 0.664, 0.1661, 0.5487], ["Ga", 0.8312, 0.5007, 0.5479], ["Ga", 0.9999, 0.834, 0.5499], ["Ga", 0.0015, 0.3334, 0.5473], ["N", 0.0, 0.5, 0.5354], ["N", 0.1667, 0.8333, 0.5354], ["N", 0.0, 0.0, 0.5354], ["N", 0.1667, 0.3333, 0.5354], ["N", 0.3333, 0.6667, 0.5354], ["N", 0.3333, 0.1667, 0.5354], ["N", 0.5, 0.5, 0.5354], ["N", 0.6667, 0.8333, 0.5354], ["N", 0.5, 0.0, 0.5354], ["N", 0.6667, 0.3333, 0.5354], ["N", 0.8333, 0.6667, 0.5354], ["N", 0.8333, 0.1667, 0.5354], ["Ga", 0.0, 0.5, 0.4931], ["Ga", 0.1667, 0.8333, 0.4931], ["Ga", 0.0, 0.0, 0.4931], ["Ga", 0.1667, 0.3333, 0.4931], ["Ga", 0.3333, 0.6667, 0.4931], ["Ga", 0.3333, 0.1667, 0.4931], ["Ga", 0.5, 0.5, 0.4931], ["Ga", 0.6667, 0.8333, 0.4931], ["Ga", 0.5, 0.0, 0.4931], ["Ga", 0.6667, 0.3333, 0.4931], ["Ga", 0.8333, 0.6667, 0.4931], ["Ga", 0.8333, 0.1667, 0.4931], ["N", 0.1667, 0.6667, 0.4793], ["N", 0.3333, 1.0, 0.4793], ["N", 0.1667, 0.1667, 0.4793], ["N", 0.3333, 0.5, 0.4793], ["N", 0.5, 0.8333, 0.4793], ["N", 0.5, 0.3333, 0.4793], ["N", 0.6667, 0.6667, 0.4793], ["N", 0.8333, 1.0, 0.4793], ["N", 0.6667, 0.1667, 0.4793], ["N", 0.8333, 0.5, 0.4793], ["N", 0.0, 0.8333, 0.4793], ["N", 1.0, 0.3333, 0.4793], ["Ga", 0.1667, 0.6667, 0.4371], ["Ga", 0.3333, 1.0, 0.4371], ["Ga", 0.1667, 0.1667, 0.4371], ["Ga", 0.3333, 0.5, 0.4371], ["Ga", 0.5, 0.8333, 0.4371], ["Ga", 0.5, 0.3333, 0.4371], ["Ga", 0.6667, 0.6667, 0.4371], ["Ga", 0.8333, 1.0, 0.4371], ["Ga", 0.6667, 0.1667, 0.4371], ["Ga", 0.8333, 0.5, 0.4371], ["Ga", 0.0, 0.8333, 0.4371], ["Ga", 1.0, 0.3333, 0.4371], ["N", 0.0, 0.5, 0.4233], ["N", 0.1667, 0.8333, 0.4233], ["N", 0.0, 0.0, 0.4233], ["N", 0.1667, 0.3333, 0.4233], ["N", 0.3333, 0.6667, 0.4233], ["N", 0.3333, 0.1667, 0.4233], ["N", 0.5, 0.5, 0.4233], ["N", 0.6667, 0.8333, 0.4233], ["N", 0.5, 0.0, 0.4233], ["N", 0.6667, 0.3333, 0.4233], ["N", 0.8333, 0.6667, 0.4233], ["N", 0.8333, 0.1667, 0.4233], ["Ga", 0.0, 0.5, 0.3811], ["Ga", 0.1667, 0.8333, 0.3811], ["Ga", 0.0, 0.0, 0.3811], ["Ga", 0.1667, 0.3333, 0.3811], ["Ga", 0.3333, 0.6667, 0.3811], ["Ga", 0.3333, 0.1667, 0.3811], ["Ga", 0.5, 0.5, 0.3811], ["Ga", 0.6667, 0.8333, 0.3811], ["Ga", 0.5, 0.0, 0.3811], ["Ga", 0.6667, 0.3333, 0.3811], ["Ga", 0.8333, 0.6667, 0.3811], ["Ga", 0.8333, 0.1667, 0.3811], ["N", 0.1667, 0.6667, 0.3673], ["N", 0.3333, 1.0, 0.3673], ["N", 0.1667, 0.1667, 0.3673], ["N", 0.3333, 0.5, 0.3673], ["N", 0.5, 0.8333, 0.3673], ["N", 0.5, 0.3333, 0.3673], ["N", 0.6667, 0.6667, 0.3673], ["N", 0.8333, 1.0, 0.3673], ["N", 0.6667, 0.1667, 0.3673], ["N", 0.8333, 0.5, 0.3673], ["N", 0.0, 0.8333, 0.3673], ["N", 1.0, 0.3333, 0.3673], ["H", 0.3333, 1.0, 0.3453], ["H", 0.1667, 0.1667, 0.3453], ["H", 0.3333, 0.5, 0.3453], ["H", 0.5, 0.8333, 0.3453], ["H", 0.6667, 0.6667, 0.3453], ["H", 0.6667, 0.1667, 0.3453], ["H", 0.8333, 0.5, 0.3453], ["H", 0.0, 0.8333, 0.3453], ["H", 1.0, 0.3333, 0.3453], ["Ga", 0.999, 0.5012, 0.0019], ["Ga", 0.1695, 0.8346, 0.004], ["Ga", 0.0022, 0.0025, 0.0011], ["Ga", 0.1678, 0.3344, 1.0], ["Ga", 0.335, 0.6628, 0.9997], ["Ga", 0.333, 0.1654, 0.0001], ["Ga", 0.5041, 0.4975, 0.9982], ["Ga", 0.6732, 0.8333, 0.9973], ["Ga", 0.4971, 0.9975, 0.999], ["Ga", 0.6684, 0.3255, 0.0001], ["Ga", 0.834, 0.6675, 0.0009], ["Ga", 0.8387, 0.1663, 0.0015], ["N", 0.1713, 0.6669, 0.0151], ["N", 0.3363, 0.0019, 0.0151], ["N", 0.1687, 0.1686, 0.0141], ["N", 0.3368, 0.4984, 0.013], ["N", 0.5025, 0.8314, 0.0116], ["N", 0.5017, 0.3298, 0.0132], ["N", 0.666, 0.6655, 0.0137], ["N", 0.835, 0.9983, 0.0146], ["N", 0.6674, 0.1591, 0.0141], ["N", 0.8311, 0.499, 0.0143], ["N", 0.0016, 0.8349, 0.0143], ["N", 0.0033, 0.3366, 0.0144], ["Ga", 0.1678, 0.6664, 0.0566], ["Ga", 0.335, 0.0014, 0.0565], ["Ga", 0.1671, 0.167, 0.056], ["Ga", 0.3343, 0.4998, 0.0554], ["Ga", 0.5011, 0.8334, 0.0547], ["Ga", 0.5003, 0.3333, 0.0553], ["Ga", 0.6659, 0.6667, 0.0554], ["Ga", 0.8327, 0.999, 0.056], ["Ga", 0.6665, 0.1654, 0.0559], ["Ga", 0.8324, 0.4999, 0.0561], ["Ga", 0.9994, 0.8335, 0.0564], ["Ga", 0.0007, 0.3338, 0.0562], ["N", 0.0, 0.5, 0.0698], ["N", 0.1667, 0.8333, 0.0698], ["N", 0.0, 0.0, 0.0698], ["N", 0.1667, 0.3333, 0.0698], ["N", 0.3333, 0.6667, 0.0698], ["N", 0.3333, 0.1667, 0.0698], ["N", 0.5, 0.5, 0.0698], ["N", 0.6667, 0.8333, 0.0698], ["N", 0.5, 0.0, 0.0698], ["N", 0.6667, 0.3333, 0.0698], ["N", 0.8333, 0.6667, 0.0698], ["N", 0.8333, 0.1667, 0.0698], ["Ga", 0.0, 0.5, 0.112], ["Ga", 0.1667, 0.8333, 0.112], ["Ga", 0.0, 0.0, 0.112], ["Ga", 0.1667, 0.3333, 0.112], ["Ga", 0.3333, 0.6667, 0.112], ["Ga", 0.3333, 0.1667, 0.112], ["Ga", 0.5, 0.5, 0.112], ["Ga", 0.6667, 0.8333, 0.112], ["Ga", 0.5, 0.0, 0.112], ["Ga", 0.6667, 0.3333, 0.112], ["Ga", 0.8333, 0.6667, 0.112], ["Ga", 0.8333, 0.1667, 0.112], ["N", 0.1667, 0.6667, 0.1258], ["N", 0.3333, 1.0, 0.1258], ["N", 0.1667, 0.1667, 0.1258], ["N", 0.3333, 0.5, 0.1258], ["N", 0.5, 0.8333, 0.1258], ["N", 0.5, 0.3333, 0.1258], ["N", 0.6667, 0.6667, 0.1258], ["N", 0.8333, 1.0, 0.1258], ["N", 0.6667, 0.1667, 0.1258], ["N", 0.8333, 0.5, 0.1258], ["N", 0.0, 0.8333, 0.1258], ["N", 1.0, 0.3333, 0.1258], ["Ga", 0.1667, 0.6667, 0.1681], ["Ga", 0.3333, 1.0, 0.1681], ["Ga", 0.1667, 0.1667, 0.1681], ["Ga", 0.3333, 0.5, 0.1681], ["Ga", 0.5, 0.8333, 0.1681], ["Ga", 0.5, 0.3333, 0.1681], ["Ga", 0.6667, 0.6667, 0.1681], ["Ga", 0.8333, 1.0, 0.1681], ["Ga", 0.6667, 0.1667, 0.1681], ["Ga", 0.8333, 0.5, 0.1681], ["Ga", 0.0, 0.8333, 0.1681], ["Ga", 1.0, 0.3333, 0.1681], ["N", 0.0, 0.5, 0.1819], ["N", 0.1667, 0.8333, 0.1819], ["N", 0.0, 0.0, 0.1819], ["N", 0.1667, 0.3333, 0.1819], ["N", 0.3333, 0.6667, 0.1819], ["N", 0.3333, 0.1667, 0.1819], ["N", 0.5, 0.5, 0.1819], ["N", 0.6667, 0.8333, 0.1819], ["N", 0.5, 0.0, 0.1819], ["N", 0.6667, 0.3333, 0.1819], ["N", 0.8333, 0.6667, 0.1819], ["N", 0.8333, 0.1667, 0.1819], ["Ga", 0.0, 0.5, 0.2241], ["Ga", 0.1667, 0.8333, 0.2241], ["Ga", 0.0, 0.0, 0.2241], ["Ga", 0.1667, 0.3333, 0.2241], ["Ga", 0.3333, 0.6667, 0.2241], ["Ga", 0.3333, 0.1667, 0.2241], ["Ga", 0.5, 0.5, 0.2241], ["Ga", 0.6667, 0.8333, 0.2241], ["Ga", 0.5, 0.0, 0.2241], ["Ga", 0.6667, 0.3333, 0.2241], ["Ga", 0.8333, 0.6667, 0.2241], ["Ga", 0.8333, 0.1667, 0.2241], ["N", 0.1667, 0.6667, 0.2379], ["N", 0.3333, 1.0, 0.2379], ["N", 0.1667, 0.1667, 0.2379], ["N", 0.3333, 0.5, 0.2379], ["N", 0.5, 0.8333, 0.2379], ["N", 0.5, 0.3333, 0.2379], ["N", 0.6667, 0.6667, 0.2379], ["N", 0.8333, 1.0, 0.2379], ["N", 0.6667, 0.1667, 0.2379], ["N", 0.8333, 0.5, 0.2379], ["N", 0.0, 0.8333, 0.2379], ["N", 1.0, 0.3333, 0.2379], ["H", 0.3333, 1.0, 0.2599], ["H", 0.1667, 0.1667, 0.2599], ["H", 0.3333, 0.5, 0.2599], ["H", 0.5, 0.8333, 0.2599], ["H", 0.6667, 0.6667, 0.2599], ["H", 0.6667, 0.1667, 0.2599], ["H", 0.8333, 0.5, 0.2599], ["H", 0.0, 0.8333, 0.2599], ["H", 1.0, 0.3333, 0.2599], ["O", 0.2932, 0.411, 0.7799], ["O", 0.733, 0.7358, 0.8244], ["La", 0.6523, 0.4428, 0.8573], ["La", 0.0312, 0.6325, 0.7467], ["O", 0.3979, 0.626, 0.7444], ["La", 0.7301, 0.1469, 0.8158], ["O", 0.6855, 0.3054, 0.9617], ["O", 0.7752, 0.3519, 0.8994], ["O", 0.9599, 0.3582, 0.8476], ["O", 0.0337, 0.8597, 0.9224], ["O", 0.4139, 0.6866, 0.8234], ["Ta", 0.7605, 0.7523, 0.7311], ["O", 0.0021, 0.7231, 0.8187], ["O", 0.652, 0.8329, 0.6455], ["O", 0.1686, 0.0153, 0.6951], ["O", 0.0112, 0.5423, 0.9636], ["O", 0.5209, 0.0281, 0.6463], ["O", 0.5651, 0.3541, 0.6955], ["O", 0.193, 0.8381, 0.9641], ["La", 0.0623, 0.1789, 0.8617], ["O", 0.6877, 0.1207, 0.726], ["O", 0.4513, 0.6375, 0.8808], ["O", 0.2591, 0.3966, 0.8381], ["O", 0.1693, 0.6341, 0.8486], ["O", 0.1615, 0.3214, 0.9599], ["La", 0.336, 0.9307, 0.6808], ["O", 0.5582, 0.2011, 0.8498], ["La", 0.2958, 0.8114, 0.8092], ["La", 0.6901, 0.8485, 0.872], ["Ta", 0.8592, 0.8368, 0.935], ["O", 0.529, 0.4202, 0.8971], ["O", 0.1596, 0.215, 0.9089], ["O", 0.5098, 0.4287, 0.8179], ["La", 0.482, 0.6503, 0.6767], ["O", 0.1498, 0.8267, 0.6455], ["O", 0.6919, 0.6437, 0.6948], ["O", 0.2279, 0.8359, 0.7635], ["La", 0.1879, 0.0201, 0.7473], ["Ta", 0.9282, 0.8446, 0.819], ["O", 0.0481, 0.5934, 0.91], ["O", 0.3737, 0.2084, 0.7767], ["O", 0.3101, 0.1327, 0.9606], ["Ta", 0.3001, 0.5663, 0.8552], ["O", 0.7933, 0.4058, 0.8118], ["La", 0.0916, 0.5174, 0.6763], ["La", 0.6963, 0.1297, 0.93], ["O", 0.876, 0.1901, 0.7737], ["O", 0.7057, 0.3557, 0.6435], ["La", 0.3586, 0.448, 0.9211], ["O", 0.9828, 0.9223, 0.8557], ["La", 0.7231, 0.0249, 0.6783], ["Ta", 0.329, 0.2967, 0.8063], ["Ta", 0.8693, 0.2563, 0.7381], ["O", 0.285, 0.8254, 0.9154], ["Ta", 0.9727, 0.5214, 0.8248], ["Ta", 0.6989, 0.4854, 0.6705], ["La", 0.5434, 0.6358, 0.7879], ["O", 0.2649, 0.4633, 0.6973], ["Ta", 0.9647, 0.424, 0.8879], ["O", 0.1136, 0.3402, 0.6441], ["La", 0.9653, 0.8216, 0.6761], ["O", 0.076, 0.4358, 0.7387], ["O", 0.8677, 0.0015, 0.9126], ["O", 0.5091, 0.4833, 0.959], ["O", 0.9077, 0.5554, 0.8632], ["O", 0.5103, 0.8611, 0.6964], ["O", 0.6783, 0.8264, 0.7558], ["O", 0.755, 0.7167, 0.9044], ["O", 0.4766, 0.9993, 0.9592], ["O", 0.8359, 0.6863, 0.9614], ["O", 0.8244, 0.045, 0.8433], ["La", 0.1313, 0.2032, 0.6827], ["O", 0.3127, 0.9254, 0.8513], ["O", 0.8731, 0.1744, 0.9625], ["O", 0.7116, 0.8464, 0.9588], ["O", 0.2795, 0.0389, 0.8964], ["O", 0.2143, 0.2556, 0.7319], ["O", 0.5308, 0.9787, 0.7934], ["O", 0.2093, 0.1474, 0.8288], ["O", 0.4096, 0.0574, 0.7271], ["O", 0.9442, 0.2637, 0.9091], ["O", 0.9993, 0.9522, 0.7872], ["O", 0.6658, 0.5771, 0.7522], ["O", 0.1718, 0.7084, 0.7036], ["La", 0.0969, 0.8041, 0.8798], ["Ta", 0.2475, 0.4399, 0.7395], ["O", 0.0886, 0.5671, 0.7926], ["O", 0.9477, 0.7905, 0.7337], ["O", 0.5246, 0.4894, 0.6465], ["O", 0.3051, 0.6551, 0.6468], ["Ta", 0.1706, 0.6771, 0.9435], ["La", 0.6971, 0.4752, 0.9336], ["La", 0.4883, 0.9017, 0.7454], ["O", 0.1719, 0.4601, 0.8878], ["O", 0.003, 0.0172, 0.9608], ["O", 0.8732, 0.5359, 0.6874], ["O", 0.8154, 0.6514, 0.6424], ["La", 0.5689, 0.2898, 0.7409], ["O", 0.9416, 0.2377, 0.6994], ["O", 0.5035, 0.1412, 0.9149], ["O", 0.9947, 0.0182, 0.6465], ["Ta", 0.4535, 0.0578, 0.8755], ["Ta", 0.0198, 0.1714, 0.937], ["Ta", 0.3278, 0.01, 0.9358], ["O", 0.8174, 0.3903, 0.7448], ["O", 0.825, 0.9129, 0.7031], ["O", 0.5752, 0.9864, 0.8816], ["O", 0.3039, 0.6372, 0.9586]]}, "definitions": "The barrier for holes is the channel's valence edge less the insulator's, and that for electrons is the insulator's conduction edge less the channel's. By our own rule, the glass's valence edge passes over one filled level for every 20 anions, which in oxides usually puts it 0.2 to 0.7 eV under the highest, and with nitrogen can put it further. Its conduction edge passes over up to as many empty levels that are spread over fewer than ten atoms.", "run_times": ["r²SCAN and HSE06 on the channel's crystal (4 atoms): 11 s on 16 vCPUs (Intel Xeon).", "melt, quench and vibrations of the glass with PET-MAD, 6 runs (93 atoms): 707 to 1,874 s each on 4 vCPUs (AMD EPYC, Intel Xeon).", "r²SCAN relaxation of the glass in the DFT code, 6 runs (93 atoms): 169 to 746 s each on 16 vCPUs (AMD EPYC, Intel Xeon).", "levels of the glass in the DFT code, once with HSE06 and twice with dielectric-dependent PBE0, 6 runs (93 atoms): 213 to 417 s each on 16 vCPUs (AMD EPYC, Intel Xeon).", "melt and quench of the insulator on the channel with PET-MAD, 10 runs (276 atoms): 1,162 to 3,783 s each on 16 vCPUs (AMD EPYC, Intel Xeon).", "r²SCAN relaxation of the stack in the DFT code, 10 runs (366 atoms): 455 to 1,833 s each on 16 vCPUs (AMD EPYC, Intel Xeon)."]}